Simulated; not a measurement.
{"formula": "MnCrSnCl6", "space_group": "Cc", "property": "orbital make-up of the electronic states", "method": {"name": "r²SCAN+U+rVV10 (U = 1.7 eV on Mn and 1 eV on Cr), with Löwdin's projections of the states", "program": "our DFT code", "known_error": "In our tests on eleven compounds of Cr to Ni, VASP's U, which acts on other orbitals than our DFT code's, gave the d states 1 to 9 points more of the valence edge, in one made the lowest empty state another band's, and moved the d states' centre up by up to 0.4 eV and the anion's p down by up to 0.6 in the five where those were compared, while another choice of orbitals often changes a share by 10 to 60% of itself."}, "notes": ["Our DFT code projects the states on free atoms' orbitals, made orthogonal by Löwdin's method, and our own script averages over energy, so counts and shares are approximate.", "A shell's centre is the mean energy of the middle 80% of its filled states, over all its element's atoms, and its marks are the means around their 10% and 90% points. Its count includes its share of the bonds, so a formally empty shell has one too.", "Energies are from the valence-band top, and states are counted down to −12 eV, or −17 for Cr 3d, Sn 5s, Sn 5p and Cl 3p. A shell may have gaps between its marks, so its centre is a mean and needn't be a level. Weight in a distant band can pull a mark far out, and the centre too.", "The U lowers the filled states of the shell that it acts on and raises the empty ones, so these figures depend on its size.", "The shares of the highest filled and the lowest empty state are means over any states that are degenerate with them. Those within 0.3 eV can differ, since a flatter band nearby can outweigh that state.", "The rest of the states lies in shells that aren't named, such as most elements' outer s, or in no orbital, as between the atoms. Most metals' empty p shells aren't projected on, so their neighbours' counts and shares take in part of that weight.", "These states are calculated without spin–orbit coupling, which would split Sn 5p.", "The remaining notes are on the crystal's structure and ground state.", "In our tests on five chlorides and bromides, the gap in r²SCAN with a U was up to 1.5 eV too narrow.", "r²SCAN+U+rVV10 can choose the wrong magnetic order, or give one to a crystal that really has none.", "With a U, an order of the d orbitals can distort a crystal far more than it really does."], "caution": "The crystal's structure or ground state is in some doubt; see the notes after the results.", "structure": {"cell": {"a": 6.361, "b": 11.472, "c": 12.279, "beta": 91.97}, "sites": [["Mn", "4a", 0, 0.1638, 0], ["Cr", "4a", 0.0015, 0.1643, 0.5002], ["Sn", "4a", 0.0182, 0.4971, 0.7487], ["Cl", "4a", 0.1426, 0.0066, 0.3974], ["Cl", "4a", 0.1879, 0.3289, 0.3712], ["Cl", "4a", 0.1889, 0.3204, 0.8823], ["Cl", "4a", 0.3228, 0.1805, 0.6101], ["Cl", "4a", 0.3362, 0.1925, 0.111], ["Cl", "4a", 0.3617, 0.4897, 0.63]], "relaxed_in": "r²SCAN+U+rVV10 (U = 1.7 eV on Mn and 1 eV on Cr)", "starting_structure": "a calculated one from the Alexandria database"}, "values": {"filled_shells": {"Mn 3d": {"electrons_per_atom": 5.2, "centre_eV": -4.12, "lower_mark_eV": -5.5, "upper_mark_eV": -2.0}, "Cr 3d": {"electrons_per_atom": 4.6, "centre_eV": -1.92, "lower_mark_eV": -4.8, "upper_mark_eV": -0.2}, "Sn 5s": {"electrons_per_atom": 1.9, "centre_eV": -5.54, "lower_mark_eV": -8.4, "upper_mark_eV": -1.3}, "Sn 5p": {"electrons_per_atom": 1.3, "centre_eV": null, "lower_mark_eV": null, "upper_mark_eV": -2.5}, "Cl 3p": {"electrons_per_atom": 5.5, "centre_eV": -3.79, "lower_mark_eV": -5.4, "upper_mark_eV": -2.2}}, "shares_within_0.3_eV_of_the_valence_band_top_percent": {"Cr 3d": 67, "Cl 3p": 24, "Sn 5p": 2, "Sn 5s": 1, "the rest": 5}, "shares_within_0.3_eV_of_the_conduction_band_bottom_percent": {"Cr 3d": 66, "Cl 3p": 20, "Sn 5p": 6, "the rest": 7}, "shares_of_the_highest_filled_state_percent": {"Cr 3d": 66, "Cl 3p": 25, "Sn 5p": 2, "Sn 5s": 2, "the rest": 5}, "shares_of_the_lowest_empty_state_percent": {"Cr 3d": 65, "Cl 3p": 18, "Sn 5p": 8, "Sn 5s": 1, "the rest": 8}}, "ground_state": {"method": "r²SCAN+U+rVV10", "program": "our DFT code", "energy_above_hull_meV_per_atom": 29, "magnetic_order": "antiferromagnetic"}, "notes_on_the_results": {"notes": ["Part of Sn 5p lies far down, among the s bands, which pull its lower mark down to −16.0 eV, and can pull its centre too, which comes out at −6.16 eV, so neither is given as a value.", "The remaining notes are on the crystal's structure and ground state.", "The crystal's relaxation began in space group P-31c with 18 atoms in the primitive cell, and didn't keep that symmetry.", "The electrons with a U may settle in several states, and this is the lowest that a search found in this cell."]}, "run_times": {"this_property": ["Our DFT code, r²SCAN+U+rVV10 single point with density of states (18 atoms, 75 k-points, 500-point k-mesh for the density of states, spin-polarised): 9.9 min on 16 vCPUs (Intel Xeon)."]}}